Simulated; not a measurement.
{"formula": "C13H15N3O2", "space_group": "P-1", "property": "Bader charges", "method": {"name": "r²SCAN+rVV10, with Bader's analysis of the density", "program": "our DFT code", "known_error": "In our tests on over 100 crystals, our DFT code's and VASP's mean charges of an element differed by 0.01 e in the median, and by about 0.3 e at most, in perchlorates, where our DFT code's match a calculation with all the electrons."}, "notes": ["Sites are numbered by element in the order of the structure's list, and are given only where an element's atoms differ by 0.05 e or more.", "A Bader charge is not an oxidation state: in a salt it's usually smaller, and in an alloy it also counts how the atoms share the space.", "Our own script averages the atoms' charges, and gives any maximum of the density on a bond between two like atoms of a non-metal or metalloid to those atoms.", "The remaining notes are on the crystal's structure and ground state.", "In a crystal of molecules, the gap in r²SCAN+rVV10 was typically 35 to 45% narrower than by G₀W₀ in our tests."], "structure": {"cell": {"a": 7.051, "b": 8.324, "c": 10.501, "alpha": 98.31, "beta": 108.84, "gamma": 97.32}, "sites": [["C", "2i", 0.104, 0.0207, 0.1792], ["C", "2i", 0.1736, 0.492, 0.7818], ["C", "2i", 0.1718, 0.4204, 0.8926], ["C", "2i", 0.189, 0.2019, 0.233], ["C", "2i", 0.2589, 0.7964, 0.4955], ["C", "2i", 0.2631, 0.667, 0.5649], ["C", "2i", 0.2637, 0.5111, 0.0267], ["C", "2i", 0.267, 0.1106, 0.5708], ["C", "2i", 0.2715, 0.6562, 0.8047], ["C", "2i", 0.271, 0.938, 0.5918], ["C", "2i", 0.2679, 0.4394, 0.1475], ["C", "2i", 0.3568, 0.676, 0.0481], ["C", "2i", 0.3619, 0.7482, 0.9386], ["H", "2i", 0.0534, 0.9997, 0.8903], ["H", "2i", 0.0957, 0.4227, 0.6781], ["H", "2i", 0.0964, 0.2934, 0.8752], ["H", "2i", 0.098, 0.2605, 0.286], ["H", "2i", 0.1046, 0.9625, 0.266], ["H", "2i", 0.1246, 0.1188, 0.492], ["H", "2i", 0.1956, 0.9621, 0.1268], ["H", "2i", 0.2544, 0.7868, 0.3911], ["H", "2i", 0.2793, 0.1906, 0.6661], ["H", "2i", 0.2891, 0.4854, 0.4315], ["H", "2i", 0.3468, 0.224, 0.303], ["H", "2i", 0.3482, 0.4494, 0.5919], ["H", "2i", 0.3924, 0.157, 0.5382], ["H", "2i", 0.428, 0.7466, 0.1519], ["H", "2i", 0.4358, 0.875, 0.9543], ["O", "2i", 0.1838, 0.2797, 0.1169], ["O", "2i", 0.3436, 0.5183, 0.2657], ["N", "2i", 0.2583, 0.5031, 0.5202], ["N", "2i", 0.2741, 0.7336, 0.6953], ["N", "2i", 0.2827, 0.9025, 0.7129]], "relaxed_in": "r²SCAN+rVV10", "starting_structure": "a measured one from the Crystallography Open Database"}, "values": {"mean_charges_e": {"C": 0.29, "H": 0.11, "O": -1.2, "N": -0.99}, "charges_of_unlike_sites_e": {"C1": 0.0, "C2": -0.02, "C3": -0.02, "C4": 0.43, "C5": -0.04, "C6": 0.9, "C7": 0.0, "C8": -0.02, "C9": 0.37, "C10": 0.55, "C11": 1.61, "C12": -0.02, "C13": 0.01, "H1": 0.04, "H2": 0.09, "H3": 0.08, "H4": 0.05, "H5": 0.02, "H6": 0.04, "H7": 0.02, "H8": 0.08, "H9": 0.03, "H10": 0.47, "H11": 0.05, "H12": 0.44, "H13": 0.04, "H14": 0.08, "H15": 0.08, "O1": -1.15, "O2": -1.26, "N1": -1.23, "N2": -0.96, "N3": -0.77}, "mean_basin_volumes_Å3": {"C": 9.3, "H": 5.9, "O": 15.1, "N": 13.8}}, "ground_state": {"method": "r²SCAN+rVV10", "program": "our DFT code", "energy_above_hull_meV_per_atom": 184, "magnetic_order": "none"}, "notes_on_the_results": {"notes": ["The remaining notes are on the crystal's structure and ground state.", "Its volume ends 5% smaller than in the measured structure from which it began. The calculation leaves out thermal and zero-point expansion."]}, "run_times": {"this_property": ["Our DFT code, r²SCAN+rVV10 single point with Bader charges (66 atoms, 72 k-points): 33 s on 16 vCPUs (AMD EPYC)."]}}